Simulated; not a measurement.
{"formula": "Nb2V4Au3C3", "space_group": "C2/c", "property": "electric field gradients and quadrupole couplings", "method": {"name": "r²SCAN", "program": "dft", "known_error": "These runs use's own PAW data, which differ from the ground state's."}, "notes": ["The gradients are for atoms at rest. Vzz is the tensor's principal value of largest size. A coupling is the size of eQVzz/h, for the isotope's tabulated quadrupole moment Q (Stone, IAEA, INDC(NDS)-0833, 2021). A site's number counts its element's sites in the structure's order.", "Spin–orbit coupling is left out, which can move the gradients at and beside Au. In our tests it moved some heavy elements' by next to nothing, and Bi's in Bi₂Se₃ by over half."], "values": {"sites": {"Nb": {"Vzz_1e21_V_per_m2": 4.29, "asymmetry": 0.08, "isotope": "93Nb", "quadrupole_coupling_size_MHz": 33.2, "highest_NQR_line_MHz": 5.53}, "V1": {"Vzz_1e21_V_per_m2": 1.68, "asymmetry": 0.08, "isotope": "51V", "quadrupole_coupling_size_MHz": 2.11, "highest_NQR_line_MHz": 0.452}, "V2": {"Vzz_1e21_V_per_m2": 1.69, "asymmetry": 0.07, "isotope": "51V", "quadrupole_coupling_size_MHz": 2.13, "highest_NQR_line_MHz": 0.456}, "Au1": {"Vzz_1e21_V_per_m2": -20.9, "asymmetry": 0.36, "Vzz_axis": "at 35° to its shortest bond (to V)", "isotope": "197Au", "quadrupole_coupling_size_MHz": 277, "highest_NQR_line_MHz": 141}, "Au2": {"Vzz_1e21_V_per_m2": -21.1, "asymmetry": 0.37, "Vzz_axis": "at 35° to its shortest bond (to V)", "isotope": "197Au", "quadrupole_coupling_size_MHz": 278, "highest_NQR_line_MHz": 142}, "C1": {"Vzz_1e21_V_per_m2": 0.42, "asymmetry": 0.24}, "C2": {"Vzz_1e21_V_per_m2": -0.24, "asymmetry": 0.05}}}, "structure": {"cell": {"a": 9.132, "b": 5.274, "c": 13.535, "beta": 103.01}, "sites": [["Nb", "8f", 0.0503, 0.0819, 0.9052], ["V", "8f", 0.1088, 0.4136, 0.0765], ["V", "8f", 0.226, 0.4182, 0.4234], ["Au", "4e", 0, 0.5337, 0.25], ["Au", "8f", 0.1921, 0.1087, 0.2504], ["C", "4c", 0.25, 0.25, 0], ["C", "8f", 0.0843, 0.2531, 0.5]], "relaxed_in": "r²SCAN", "starting_structure": "a calculated one from the Open Quantum Materials Database"}, "ground_state": {"method": "r²SCAN", "program": "dft", "energy_above_hull_meV_per_atom": 16, "magnetic_order": "none"}, "notes_on_the_results": {"notes": ["By Löwdin's projections in the DFT code, Au1's d orbitals hold 9.59 electrons, and dxy + dx²−y² − (dxz + dyz)/2 − dz² is +0.07, with z along the axis of Vzz; Au2's d orbitals hold 9.58 electrons, and dxy + dx²−y² − (dxz + dyz)/2 − dz² is +0.07, with z along the axis of Vzz. These counts move charge from anions to cations, so they compare only between sites with like neighbours, and to about 0.03 electron. A positive imbalance makes Vzz more positive, but uneven p orbitals, which aren't counted, often outweigh it.", "The gradient at Au1 and Au2 is less sure than the known error says. Those of linear gold(I) were 11 to 38% too small, and those of square-planar gold(III) up to 1.9 mm/s off, most of all where the measured one is near zero.", "At Nb, V1, V2, C1 and C2, a coarser mesh of k-points may change the gradient by up to a quarter, or by 0.04 × 10²¹ V/m² where it is small."]}, "run_times": {"this_property": ["r²SCAN single point with electric field gradients (24 atoms, 576 k-points): 70 s on 16 vCPUs (Intel Xeon).", "r²SCAN single point with electric field gradients on a coarser k-mesh as a check (24 atoms, 300 k-points): 7.3 min on 4 vCPUs (Intel Xeon).", "r²SCAN single point (24 atoms, 300 k-points): 61 s on 16 vCPUs (Intel Xeon).", "Together these used 64 vCPU-minutes."]}}